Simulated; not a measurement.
{"formula": "CaSn2Ge", "space_group": "P4/mmm", "property": "electric field gradients and quadrupole couplings", "method": {"name": "r²SCAN", "program": "dft", "known_error": "In our tests on 74 crystals, 83 quadrupole couplings of various elements lay typically 10% from the measured ones, and within 25% four times in five, though small ones can be far off."}, "notes": ["The gradients are for atoms at rest. Vzz is the tensor's principal value of largest size. A coupling is the size of eQVzz/h, for the isotope's tabulated quadrupole moment Q (Stone, IAEA, INDC(NDS)-0833, 2021).", "Spin–orbit coupling is left out, which can move the gradients at and beside Sn. In our tests it moved some heavy elements' by next to nothing, and Bi's in Bi₂Se₃ by over half.", "The remaining notes are on the crystal's structure and ground state.", "r²SCAN puts grey tin, the reference for Sn, about 0.1 eV per atom too far below white tin, the metal (against the real difference in Mehl et al., arXiv:2010.07168). So a metal's formation energy can be about 0.1 eV too high for each Sn atom, as our fit to measured intermetallics also finds, with a wide scatter. That changes its energy above the hull only where elemental Sn is a competing phase."], "caution": "Some of these results are doubtful; see the notes after them.", "structure": {"cell": {"a": 4.565, "c": 4.69}, "sites": [["Ca", "1a", 0, 0, 0], ["Sn", "2e", 0, 0.5, 0.5], ["Ge", "1c", 0.5, 0.5, 0]], "relaxed_in": "r²SCAN", "starting_structure": "a calculated one from the Alexandria database"}, "values": {"sites": {"Ca": {"Vzz_1e21_V_per_m2": 0.23, "asymmetry": 0.0, "Vzz_axis": "along c", "isotope": "43Ca", "quadrupole_coupling_size_MHz": 0.225, "highest_NQR_line_MHz": 0.048}, "Sn": {"Vzz_1e21_V_per_m2": 12.9, "asymmetry": 0.26}, "Ge": {"Vzz_1e21_V_per_m2": 9.45, "asymmetry": 0.0, "isotope": "73Ge", "quadrupole_coupling_size_MHz": 44.8, "highest_NQR_line_MHz": 7.47}}}, "ground_state": {"method": "r²SCAN", "program": "dft", "energy_above_hull_meV_per_atom": 144, "magnetic_order": "none"}, "notes_on_the_results": {"notes": ["At Sn and Ge, a coarser mesh of k-points may change the gradient by up to a quarter, or by 0.04 × 10²¹ V/m² where it is small."]}, "run_times": {"this_property": ["r²SCAN single point with electric field gradients (4 atoms, 10,368 k-points): 23 s on 16 vCPUs (Intel Xeon).", "r²SCAN single point with electric field gradients (4 atoms, 3,888 k-points): 28 s on 4 vCPUs (Intel Xeon).", "Together these used 8.0 vCPU-minutes."]}}